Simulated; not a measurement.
{"formula": "Ti3IrGa2", "space_group": "P4/mmm", "property": "plasma frequency and Fermi velocity", "method": {"name": "r²SCAN", "program": "The DFT code and BoltzTraP2 26.3.1", "known_error": "In our tests on 28 metals, its plasma frequencies missed the measured ones by 13% in the median and were mostly too high, most of all in the magnets Fe and FeSn, at 1.7 and 2.6 times the measured."}, "notes": ["BoltzTraP2 interpolated the bands from 216 irreducible k-points. The sums over the Fermi surface are at 300 K, without spin–orbit coupling. The plasma frequency is Drude's, unscreened. All electrons are taken to have one mean free path λ, which isn't calculated. Correlations that make electrons heavier are left out.", "These are the figures of the magnetic order that is given, and can change much with that order."], "caution": "The crystal's structure or ground state is in some doubt; see the notes after the results.", "structure": {"cell": {"a": 3.314, "c": 8.406}, "sites": [["Ti", "1a", 0, 0, 0], ["Ti", "2g", 0, 0, 0.3365], ["Ir", "1d", 0.5, 0.5, 0.5], ["Ga", "2h", 0.5, 0.5, 0.1734]], "relaxed_in": "r²SCAN", "starting_structure": "a calculated one from the Alexandria database"}, "values": {"plasma_frequency_eV": 4.04, "rms_fermi_velocity_1e5_m_per_s": 3.77, "resistivity_times_mean_free_path_1e-16_ohm_m2": 12.0, "lowest_plasma_frequency_eV": 3.42, "highest_plasma_frequency_eV": 4.32, "resistivity_times_mean_free_path_along_best_axis_1e-16_ohm_m2": 10.5, "resistivity_times_mean_free_path_along_worst_axis_1e-16_ohm_m2": 16.5, "spin_polarisation_of_current_percent": 1}, "ground_state": {"method": "r²SCAN", "program": "dft", "energy_above_hull_meV_per_atom": 106, "magnetic_order": "ferrimagnetic", "kind_of_order_is_decided_in_this_method": false}, "notes_on_the_results": {"notes": ["The plasma frequency is 4.32 eV in the ab plane and 3.42 along c, with a root mean square of 4.04.", "The resistivity times λ is 10.5 × 10⁻¹⁶ Ω m² in the ab plane and 16.5 along c, with a harmonic mean of 12.0.", "The mean plasma frequency is 2.88 eV for the majority spin and 2.84 eV for the minority spin, which add in squares. In these sums the two spins have 0.35 and 0.33 states per eV and atom, with root-mean-square velocities of 3.74 and 3.81 × 10⁵ m/s. With one relaxation time, the current's spin polarisation is 1%, in favour of the majority spin.", "The remaining notes are on the crystal's structure and ground state.", "DFT often gives a metal weak moments that the real one lacks, so this one's may not be real."]}, "run_times": {"this_property": ["r²SCAN single point with band energies (6 atoms, 972 k-points, bands at 90 k-points, spin-polarised): 33 s on 4 vCPUs (Intel Xeon).", "r²SCAN single point with band energies, 2 runs (6 atoms, 972 k-points, spin-polarised): 15 s (bands at 216 k-points) and 30 s (bands at 320 k-points) on 16 vCPUs (Intel Xeon).", "BoltzTraP2, band interpolation and Boltzmann transport, 2 runs (6 atoms): 7 s (10 bands, 90 irreducible k-points) and 7 s (11 bands, 216 irreducible k-points) on 4 vCPUs (AMD EPYC).", "Together these used 15 vCPU-minutes."]}}